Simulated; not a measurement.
{"material": "amorphous Ti₀.₇Y₀.₃O₁.₈₅ on AlGaAs₂", "family": "amorphous insulators on silicon, germanium and other cubic channels", "design": {"channel": "AlGaAs2", "host": "Ti", "guest": "Y", "share": 0.3, "nitrogen": 0}, "what": "one periodic stack of amorphous Ti₀.₇Y₀.₃O₁.₈₅ and AlGaAs₂(001), with two interfaces", "formula": "Al24Ga24Ti32Y14As40O97", "method": "A stack is periodic, with two abrupt interfaces on AlGaAs₂(001), and has no native oxide, interlayer, hydrogen or fixed charge. Both of the channel's faces end in Al and Ga. The insulator has just enough extra anions to take the electrons of the faces' cut bonds. The channel is an unstrained, ordered cell of eight atoms, and not a random alloy. The insulator was melted and quenched between the faces by the learned potential PET-MAD, with every mass set to 25 u, under restraints that keep the channel whole, its back bonds free of anions, the anions apart and the film unpolarised. Then r²SCAN relaxed it for up to about eight steps at one k-point, with the channel's inner planes held, and lined up the two sides by the potentials at their atoms. The insulator's edges are medians over 6 cells of the glass alone, which PET-MAD quenched and r²SCAN relaxed. They are from PBE0 with 1/ε∞ of exact exchange, in one snapshot of PET-MAD's zero-point and 300 K vibrations. The channel's edges are HSE06's at r²SCAN's lattice, with the valence edge raised as spin–orbit coupling raises r²SCAN's. The code is our DFT code, but for the channel's lattice and spin–orbit shift and the glass's ε∞, which are VASP's.", "check_against_measurements": {"summary": "This method failed its check, against internal photoemission from one group on 12 channels and photoemission from seven groups on silicon. Between channels, a change in the insulator's conduction edge over the channel's valence edge was 0.68 eV off (root mean square), where 0.5 was allowed and predicting no change gives 0.70. A change of insulator was 0.69 eV off for electrons, against 0.64, and 0.87 for holes, against 0.92. Without silica, both were about twice as far off as predicting no change. Against internal photoemission, the conduction edges of insulators other than silica lay 0.5 eV too low on silicon, on average, and 0.5 eV too high on germanium. Barriers for holes were 0.7 eV too high on average, and Al₂O₃'s and HfO₂'s on silicon 0.9 to 2.3 eV too high. Nine of the alloy channels weren't compared, SiGe among them. The channel's gap, which the barrier for electrons subtracts, is unchecked, as are the density, the permittivity and the bonds.", "properties": {}}, "caveats": ["The potential feels no long-range field, and it sets where the ions near the interface end up, and so the interface's dipole. Melting eight pairs again in r²SCAN moved their mean barriers by up to 0.7 eV, and the standard errors leave that out.", "A stack has a gap if r²SCAN gives it over 0.3 eV at its one k-point. The others are averaged in, and the mean is unsound if they are the majority.", "By our own rule, a cell is partly crystallised if its cations' strongest Bragg peak is over half a perfect crystal's. Glassy ones have 0.15 to 0.4 of it, and some lie between.", "The hybrid's gaps of these glasses can miss those of real films by about 2 eV either way. Silica's is 9.9 eV against a measured 8.9 (Afanas'ev and Stesmans, 2000)."], "this_stack": {"electron_barrier_ev": 0.261, "hole_barrier_ev": 2.911, "r2scan_gap_at_one_k_point_ev": 1.311}, "mean_of_all_stacks": {"electron_barrier_ev": 0.202, "hole_barrier_ev": 2.969, "percent_with_a_gap": 100.0}, "partly_crystallised": false, "strongest_bragg_peak_of_the_cations": 0.198, "mean_atom_of_the_channel_faces": {"bonds_to_insulator_anions": 2.0, "bonds_to_insulator_cations": 0.062, "bonds_along_the_face": 0.0, "share_with_under_four_bonds": 0.062}, "largest_force_left_ev_angstrom": 0.254, "quench_ps": 13.8, "structure_from_learned_potential": {"lattice_angstrom": [[11.347, 0.0, 0.0], [0.0, 11.347, 0.0], [0.0, 0.0, 31.161]], "sites_fractional": [["Al", 0.0263, 0.0141, 0.4545], ["Ga", 0.2134, 0.2439, 0.4535], ["Al", 0.978, 0.475, 0.46], ["Ga", 0.2603, 0.7659, 0.4545], ["Al", 0.4653, 0.9709, 0.4562], ["Ga", 0.7653, 0.2801, 0.4531], ["Al", 0.5425, 0.5219, 0.4609], ["Ga", 0.7526, 0.7307, 0.4485], ["As", 0.1177, 0.3838, 0.4085], ["As", 0.3758, 0.132, 0.4139], ["As", 0.1232, 0.8714, 0.4081], ["As", 0.3826, 0.6211, 0.4158], ["As", 0.6234, 0.3819, 0.4084], ["As", 0.8747, 0.124, 0.4125], ["As", 0.6219, 0.8736, 0.4116], ["As", 0.8844, 0.6131, 0.4073], ["Al", 0.997, 0.2479, 0.3647], ["Ga", 0.2516, 0.0035, 0.3655], ["Al", 0.9996, 0.7479, 0.3636], ["Ga", 0.2555, 0.5034, 0.3661], ["Al", 0.4993, 0.2502, 0.3654], ["Ga", 0.7496, 0.0005, 0.3663], ["Al", 0.499, 0.7476, 0.3656], ["Ga", 0.7512, 0.4994, 0.3628], ["As", 0.1246, 0.125, 0.3186], ["As", 0.3754, 0.375, 0.3186], ["As", 0.1246, 0.625, 0.3186], ["As", 0.3754, 0.875, 0.3186], ["As", 0.6246, 0.125, 0.3186], ["As", 0.8754, 0.375, 0.3186], ["As", 0.6246, 0.625, 0.3186], ["As", 0.8754, 0.875, 0.3186], ["Al", 0.0, 0.0, 0.2731], ["Ga", 0.25, 0.25, 0.2731], ["Al", 0.0, 0.5, 0.2731], ["Ga", 0.25, 0.75, 0.2731], ["Al", 0.5, 0.0, 0.2731], ["Ga", 0.75, 0.25, 0.2731], ["Al", 0.5, 0.5, 0.2731], ["Ga", 0.75, 0.75, 0.2731], ["As", 0.1246, 0.375, 0.2276], ["As", 0.3754, 0.125, 0.2276], ["As", 0.1246, 0.875, 0.2276], ["As", 0.3754, 0.625, 0.2276], ["As", 0.6246, 0.375, 0.2276], ["As", 0.8754, 0.125, 0.2276], ["As", 0.6246, 0.875, 0.2276], ["As", 0.8754, 0.625, 0.2276], ["Al", 0.0, 0.25, 0.1821], ["Ga", 0.25, 0.0, 0.1821], ["Al", 0.0, 0.75, 0.1821], ["Ga", 0.25, 0.5, 0.1821], ["Al", 0.5, 0.25, 0.1821], ["Ga", 0.75, 0.0, 0.1821], ["Al", 0.5, 0.75, 0.1821], ["Ga", 0.75, 0.5, 0.1821], ["As", 0.1246, 0.125, 0.1366], ["As", 0.3754, 0.375, 0.1366], ["As", 0.1246, 0.625, 0.1366], ["As", 0.3754, 0.875, 0.1366], ["As", 0.6246, 0.125, 0.1366], ["As", 0.8754, 0.375, 0.1366], ["As", 0.6246, 0.625, 0.1366], ["As", 0.8754, 0.875, 0.1366], ["Al", 0.9999, 0.0062, 0.0889], ["Ga", 0.242, 0.2533, 0.0909], ["Al", 0.0021, 0.5002, 0.0915], ["Ga", 0.2514, 0.7468, 0.0895], ["Al", 0.5022, 0.0011, 0.0908], ["Ga", 0.7528, 0.2463, 0.0875], ["Al", 0.5003, 0.5036, 0.0894], ["Ga", 0.7395, 0.7587, 0.0914], ["As", 0.1256, 0.3817, 0.043], ["As", 0.373, 0.132, 0.0468], ["As", 0.1223, 0.8732, 0.0417], ["As", 0.3872, 0.6396, 0.0418], ["As", 0.6204, 0.374, 0.0437], ["As", 0.8905, 0.134, 0.0397], ["As", 0.6149, 0.8761, 0.0429], ["As", 0.8717, 0.6294, 0.0521], ["Al", 0.9855, 0.3024, 0.9885], ["Ga", 0.2936, 0.9658, 0.0076], ["Al", 0.9623, 0.7667, 0.0027], ["Ga", 0.2712, 0.4972, 0.0022], ["Al", 0.4685, 0.2743, 0.9982], ["Ga", 0.763, 0.9903, 0.0018], ["Al", 0.484, 0.7689, 0.9812], ["Ga", 0.7686, 0.4921, 0.0047], ["O", 0.6753, 0.2474, 0.5032], ["Ti", 0.1, 0.2315, 0.6457], ["Y", 0.4101, 0.8869, 0.5516], ["Ti", 0.964, 0.4974, 0.837], ["O", 0.2512, 0.4345, 0.8293], ["O", 0.6964, 0.5712, 0.7815], ["O", 0.9063, 0.6366, 0.8136], ["O", 0.4513, 0.5291, 0.7913], ["Ti", 0.2827, 0.0377, 0.6954], ["Ti", 0.8589, 0.9005, 0.5225], ["O", 0.3015, 0.0552, 0.5647], ["O", 0.4435, 0.3858, 0.5845], ["O", 0.5494, 0.8892, 0.6059], ["O", 0.1889, 0.5431, 0.57], ["O", 0.2005, 0.5405, 0.9494], ["Ti", 0.7804, 0.8693, 0.7144], ["O", 0.3774, 0.9205, 0.6732], ["O", 0.0002, 0.9758, 0.5093], ["O", 0.3899, 0.8927, 0.9698], ["O", 0.5222, 0.7411, 0.6731], ["O", 0.9661, 0.3638, 0.5716], ["O", 0.7525, 0.1846, 0.8713], ["O", 0.7536, 0.7263, 0.6234], ["O", 0.5443, 0.1941, 0.5647], ["Y", 0.5107, 0.1625, 0.7724], ["O", 0.2382, 0.5504, 0.7292], ["Ti", 0.1063, 0.6563, 0.9212], ["O", 0.7235, 0.9395, 0.657], ["O", 0.4508, 0.6766, 0.9361], ["Ti", 0.2543, 0.9799, 0.8019], ["O", 0.105, 0.2714, 0.7518], ["O", 0.991, 0.6799, 0.9584], ["Ti", 0.6277, 0.1426, 0.921], ["O", 0.9193, 0.8405, 0.6852], ["Y", 0.4298, 0.5988, 0.7212], ["O", 0.191, 0.3111, 0.5974], ["Ti", 0.5703, 0.6259, 0.8129], ["O", 0.0853, 0.3971, 0.6765], ["O", 0.0473, 0.5179, 0.5078], ["O", 0.0568, 0.2727, 0.9399], ["O", 0.1399, 0.9392, 0.6493], ["O", 0.1974, 0.1249, 0.8064], ["O", 0.3404, 0.5428, 0.655], ["O", 0.8774, 0.3728, 0.4742], ["O", 0.4229, 0.9631, 0.7863], ["O", 0.7414, 0.0719, 0.9516], ["Ti", 0.1878, 0.3002, 0.8034], ["Y", 0.9203, 0.6618, 0.656], ["O", 0.0126, 0.7702, 0.8751], ["O", 0.6565, 0.2218, 0.7275], ["O", 0.0991, 0.2824, 0.8535], ["Ti", 0.1345, 0.8944, 0.8757], ["O", 0.5147, 0.1787, 0.9594], ["O", 0.2423, 0.1661, 0.6573], ["O", 0.7527, 0.6952, 0.704], ["O", 0.645, 0.0267, 0.7965], ["Ti", 0.5327, 0.9153, 0.6659], ["O", 0.764, 0.0087, 0.4975], ["Ti", 0.1161, 0.3955, 0.5527], ["O", 0.5226, 0.014, 0.5062], ["O", 0.8039, 0.8051, 0.7728], ["O", 0.0353, 0.1372, 0.6037], ["O", 0.8404, 0.8448, 0.9805], ["Ti", 0.7445, 0.7391, 0.9448], ["Y", 0.131, 0.1034, 0.542], ["O", 0.9349, 0.5581, 0.7242], ["Y", 0.0385, 0.0819, 0.7603], ["Ti", 0.4174, 0.4006, 0.8295], ["Ti", 0.8012, 0.1684, 0.7147], ["Ti", 0.5785, 0.3638, 0.5539], ["Ti", 0.0039, 0.4008, 0.7321], ["O", 0.6084, 0.9134, 0.7235], ["O", 0.5577, 0.0305, 0.8893], ["O", 0.8353, 0.9364, 0.853], ["Ti", 0.6495, 0.157, 0.6166], ["O", 0.1389, 0.1082, 0.4694], ["O", 0.7828, 0.1732, 0.6573], ["O", 0.5731, 0.6015, 0.6006], ["O", 0.2006, 0.7823, 0.9152], ["O", 0.781, 0.7199, 0.888], ["O", 0.8692, 0.7778, 0.4875], ["Ti", 0.719, 0.8708, 0.6008], ["O", 0.3863, 0.1223, 0.7221], ["O", 0.8753, 0.9059, 0.5841], ["O", 0.3606, 0.8765, 0.4789], ["O", 0.0684, 0.0185, 0.8987], ["O", 0.3597, 0.2763, 0.796], ["O", 0.8695, 0.3931, 0.9794], ["Ti", 0.8198, 0.6447, 0.7575], ["Ti", 0.6823, 0.3601, 0.8608], ["Ti", 0.1946, 0.5311, 0.6767], ["O", 0.2965, 0.9311, 0.8586], ["O", 0.1967, 0.9787, 0.7405], ["O", 0.5137, 0.4515, 0.5096], ["Ti", 0.6499, 0.0988, 0.5236], ["O", 0.8657, 0.3233, 0.7234], ["O", 0.8399, 0.4079, 0.8527], ["Y", 0.7061, 0.3773, 0.6768], ["O", 0.6674, 0.3225, 0.6108], ["O", 0.7114, 0.053, 0.5779], ["O", 0.4738, 0.6952, 0.5358], ["O", 0.5609, 0.7835, 0.8371], ["Ti", 0.5539, 0.8777, 0.7826], ["O", 0.6358, 0.3356, 0.9138], ["O", 0.5724, 0.3035, 0.8221], ["O", 0.522, 0.1068, 0.6445], ["O", 0.0115, 0.1478, 0.6882], ["O", 0.7127, 0.4904, 0.5506], ["O", 0.3891, 0.3965, 0.9781], ["O", 0.1208, 0.6697, 0.6586], ["O", 0.9383, 0.604, 0.58], ["O", 0.1098, 0.9122, 0.8142], ["Y", 0.9486, 0.0005, 0.6443], ["O", 0.6128, 0.8205, 0.9464], ["Y", 0.5158, 0.4999, 0.9297], ["O", 0.1807, 0.7201, 0.5036], ["Ti", 0.1782, 0.8008, 0.6256], ["O", 0.0342, 0.441, 0.79], ["Ti", 0.7709, 0.0663, 0.8303], ["O", 0.6465, 0.6298, 0.4787], ["O", 0.8495, 0.0216, 0.7313], ["O", 0.0667, 0.5323, 0.8808], ["Ti", 0.6246, 0.6529, 0.5408], ["Y", 0.9707, 0.1773, 0.8868], ["O", 0.6945, 0.5921, 0.9627], ["O", 0.5887, 0.516, 0.8595], ["O", 0.6949, 0.7977, 0.5444], ["O", 0.5168, 0.7277, 0.7628], ["Ti", 0.0908, 0.6526, 0.5424], ["Ti", 0.6324, 0.643, 0.6534], ["O", 0.3163, 0.7702, 0.598], ["Y", 0.1981, 0.3908, 0.9017], ["Y", 0.4581, 0.87, 0.8957], ["Ti", 0.8756, 0.7808, 0.8478], ["O", 0.8134, 0.4989, 0.641], ["O", 0.08, 0.7833, 0.5811], ["O", 0.3938, 0.3955, 0.8879], ["O", 0.9033, 0.1327, 0.8086], ["Ti", 0.8502, 0.4758, 0.5825], ["O", 0.1797, 0.2925, 0.5133], ["Y", 0.3818, 0.5791, 0.5861], ["Y", 0.3708, 0.2066, 0.6024], ["O", 0.5843, 0.5156, 0.6886]]}, "structure_after_r2scan": {"lattice_angstrom": [[11.347, 0.0, 0.0], [0.0, 11.347, 0.0], [0.0, 0.0, 31.161]], "sites_fractional": [["Al", 0.0281, 0.0063, 0.456], ["Ga", 0.2098, 0.2385, 0.4531], ["Al", 0.9644, 0.4635, 0.457], ["Ga", 0.2613, 0.7569, 0.4518], ["Al", 0.4603, 0.9602, 0.4569], ["Ga", 0.7582, 0.2633, 0.4514], ["Al", 0.5389, 0.5117, 0.456], ["Ga", 0.7497, 0.725, 0.4537], ["As", 0.1153, 0.3797, 0.4083], ["As", 0.3743, 0.1271, 0.4151], ["As", 0.1231, 0.8673, 0.408], ["As", 0.3824, 0.616, 0.4131], ["As", 0.6258, 0.3742, 0.4056], ["As", 0.8745, 0.1132, 0.4131], ["As", 0.6228, 0.8689, 0.4139], ["As", 0.8784, 0.6136, 0.4084], ["Al", 0.9939, 0.2438, 0.365], ["Ga", 0.2501, 0.0018, 0.3655], ["Al", 0.9969, 0.7455, 0.3637], ["Ga", 0.252, 0.5, 0.3651], ["Al", 0.4961, 0.2463, 0.365], ["Ga", 0.747, 0.996, 0.3661], ["Al", 0.5003, 0.747, 0.3655], ["Ga", 0.7504, 0.4988, 0.3622], ["As", 0.1246, 0.125, 0.3186], ["As", 0.3754, 0.375, 0.3186], ["As", 0.1246, 0.625, 0.3186], ["As", 0.3754, 0.875, 0.3186], ["As", 0.6246, 0.125, 0.3186], ["As", 0.8754, 0.375, 0.3186], ["As", 0.6246, 0.625, 0.3186], ["As", 0.8754, 0.875, 0.3186], ["Al", 0.0, 0.0, 0.2731], ["Ga", 0.25, 0.25, 0.2731], ["Al", 0.0, 0.5, 0.2731], ["Ga", 0.25, 0.75, 0.2731], ["Al", 0.5, 0.0, 0.2731], ["Ga", 0.75, 0.25, 0.2731], ["Al", 0.5, 0.5, 0.2731], ["Ga", 0.75, 0.75, 0.2731], ["As", 0.1246, 0.375, 0.2276], ["As", 0.3754, 0.125, 0.2276], ["As", 0.1246, 0.875, 0.2276], ["As", 0.3754, 0.625, 0.2276], ["As", 0.6246, 0.375, 0.2276], ["As", 0.8754, 0.125, 0.2276], ["As", 0.6246, 0.875, 0.2276], ["As", 0.8754, 0.625, 0.2276], ["Al", 0.0, 0.25, 0.1821], ["Ga", 0.25, 0.0, 0.1821], ["Al", 0.0, 0.75, 0.1821], ["Ga", 0.25, 0.5, 0.1821], ["Al", 0.5, 0.25, 0.1821], ["Ga", 0.75, 0.0, 0.1821], ["Al", 0.5, 0.75, 0.1821], ["Ga", 0.75, 0.5, 0.1821], ["As", 0.1246, 0.125, 0.1366], ["As", 0.3754, 0.375, 0.1366], ["As", 0.1246, 0.625, 0.1366], ["As", 0.3754, 0.875, 0.1366], ["As", 0.6246, 0.125, 0.1366], ["As", 0.8754, 0.375, 0.1366], ["As", 0.6246, 0.625, 0.1366], ["As", 0.8754, 0.875, 0.1366], ["Al", 0.0005, 0.0049, 0.09], ["Ga", 0.2441, 0.2517, 0.0919], ["Al", 0.003, 0.5001, 0.0914], ["Ga", 0.2512, 0.7462, 0.0904], ["Al", 0.5041, 0.9987, 0.0905], ["Ga", 0.7525, 0.2474, 0.0891], ["Al", 0.5006, 0.5035, 0.0901], ["Ga", 0.7435, 0.7554, 0.0909], ["As", 0.1278, 0.379, 0.0439], ["As", 0.3736, 0.1297, 0.0475], ["As", 0.1209, 0.8732, 0.043], ["As", 0.3865, 0.6373, 0.0424], ["As", 0.6262, 0.3783, 0.045], ["As", 0.8873, 0.1317, 0.0412], ["As", 0.6206, 0.8755, 0.0412], ["As", 0.8758, 0.6286, 0.0496], ["Al", 0.9819, 0.2932, 0.9943], ["Ga", 0.2907, 0.9656, 0.0093], ["Al", 0.9694, 0.7656, 0.0009], ["Ga", 0.2775, 0.4878, 0.0031], ["Al", 0.4847, 0.2652, 0.0019], ["Ga", 0.7703, 0.9887, 0.9985], ["Al", 0.4871, 0.7685, 0.9844], ["Ga", 0.7713, 0.493, 0.0025], ["O", 0.6718, 0.2249, 0.5017], ["Ti", 0.093, 0.2104, 0.645], ["Y", 0.3964, 0.8738, 0.5532], ["Ti", 0.9562, 0.4626, 0.8436], ["O", 0.22, 0.4002, 0.8311], ["O", 0.6745, 0.5664, 0.7881], ["O", 0.905, 0.608, 0.8179], ["O", 0.4291, 0.4972, 0.796], ["Ti", 0.317, 0.0801, 0.7036], ["Ti", 0.8764, 0.8831, 0.5292], ["O", 0.299, 0.0476, 0.5647], ["O", 0.4423, 0.3781, 0.5781], ["O", 0.5241, 0.8683, 0.612], ["O", 0.1682, 0.5307, 0.5679], ["O", 0.2166, 0.5286, 0.9472], ["Ti", 0.7758, 0.8377, 0.7155], ["O", 0.4047, 0.9533, 0.6854], ["O", 0.008, 0.9649, 0.5112], ["O", 0.3872, 0.8884, 0.9725], ["O", 0.5012, 0.7039, 0.6785], ["O", 0.9453, 0.3389, 0.57], ["O", 0.7687, 0.1524, 0.8673], ["O", 0.7283, 0.7047, 0.6281], ["O", 0.5388, 0.1796, 0.5622], ["Y", 0.5118, 0.1462, 0.7834], ["O", 0.2145, 0.5354, 0.7289], ["Ti", 0.1283, 0.6473, 0.918], ["O", 0.6942, 0.9061, 0.6628], ["O", 0.4509, 0.6734, 0.9404], ["Ti", 0.2561, 0.0169, 0.81], ["O", 0.0899, 0.2518, 0.7511], ["O", 0.0328, 0.6919, 0.9585], ["Ti", 0.6386, 0.1355, 0.9213], ["O", 0.9015, 0.8083, 0.6806], ["Y", 0.4076, 0.5692, 0.7242], ["O", 0.1748, 0.2915, 0.5948], ["Ti", 0.5397, 0.6115, 0.8144], ["O", 0.0678, 0.3773, 0.6753], ["O", 0.0219, 0.5053, 0.5072], ["O", 0.0548, 0.2482, 0.9472], ["O", 0.1074, 0.9067, 0.6429], ["O", 0.1203, 0.1184, 0.8177], ["O", 0.3194, 0.5153, 0.6549], ["O", 0.8669, 0.36, 0.4719], ["O", 0.4144, 0.9657, 0.7886], ["O", 0.7785, 0.0693, 0.9456], ["Ti", 0.1254, 0.2814, 0.8089], ["Y", 0.8939, 0.6256, 0.6585], ["O", 0.0285, 0.7577, 0.8697], ["O", 0.6506, 0.1921, 0.735], ["O", 0.0335, 0.2928, 0.8614], ["Ti", 0.1444, 0.885, 0.8738], ["O", 0.5566, 0.1659, 0.9693], ["O", 0.2445, 0.1595, 0.6576], ["O", 0.7414, 0.6663, 0.7104], ["O", 0.6402, 0.9969, 0.8034], ["Ti", 0.5291, 0.8634, 0.6734], ["O", 0.7717, 0.9859, 0.5058], ["Ti", 0.092, 0.3845, 0.5522], ["O", 0.5209, 0.9934, 0.5073], ["O", 0.8269, 0.7775, 0.7744], ["O", 0.0257, 0.1155, 0.6052], ["O", 0.8437, 0.836, 0.9774], ["Ti", 0.7409, 0.7415, 0.9415], ["Y", 0.1295, 0.1048, 0.5435], ["O", 0.9262, 0.5339, 0.7274], ["Y", 0.0325, 0.054, 0.7564], ["Ti", 0.3815, 0.3625, 0.832], ["Ti", 0.7943, 0.1474, 0.7218], ["Ti", 0.5747, 0.3443, 0.545], ["Ti", 0.9843, 0.3755, 0.7302], ["O", 0.6064, 0.8711, 0.7329], ["O", 0.5489, 0.031, 0.8951], ["O", 0.8837, 0.9379, 0.8366], ["Ti", 0.6461, 0.1518, 0.615], ["O", 0.1386, 0.1027, 0.4704], ["O", 0.7637, 0.1435, 0.661], ["O", 0.5507, 0.5826, 0.6029], ["O", 0.2326, 0.7676, 0.9032], ["O", 0.7886, 0.7424, 0.8848], ["O", 0.8637, 0.7541, 0.4966], ["Ti", 0.6934, 0.8472, 0.6025], ["O", 0.4062, 0.1826, 0.728], ["O", 0.8513, 0.891, 0.589], ["O", 0.3548, 0.8664, 0.4797], ["O", 0.0664, 0.9903, 0.9039], ["O", 0.333, 0.211, 0.8132], ["O", 0.8724, 0.3883, 0.9797], ["Ti", 0.8133, 0.6179, 0.7627], ["Ti", 0.6564, 0.3755, 0.8599], ["Ti", 0.1735, 0.5131, 0.6761], ["O", 0.2958, 0.9683, 0.8653], ["O", 0.2201, 0.0253, 0.7458], ["O", 0.509, 0.422, 0.5], ["Ti", 0.6469, 0.076, 0.5249], ["O", 0.8446, 0.3103, 0.7168], ["O", 0.8141, 0.4085, 0.8563], ["Y", 0.6613, 0.3328, 0.678], ["O", 0.6954, 0.3018, 0.601], ["O", 0.6796, 0.0225, 0.5818], ["O", 0.4511, 0.6696, 0.536], ["O", 0.5367, 0.7711, 0.8404], ["Ti", 0.5318, 0.8595, 0.7868], ["O", 0.6256, 0.3163, 0.9108], ["O", 0.5532, 0.3007, 0.823], ["O", 0.521, 0.186, 0.6475], ["O", 0.0094, 0.1302, 0.6884], ["O", 0.6918, 0.4769, 0.5488], ["O", 0.3978, 0.3828, 0.9811], ["O", 0.0956, 0.6447, 0.6543], ["O", 0.9074, 0.5625, 0.59], ["O", 0.1451, 0.9019, 0.8117], ["Y", 0.9267, 0.9853, 0.6477], ["O", 0.6101, 0.8232, 0.946], ["Y", 0.5005, 0.4953, 0.9324], ["O", 0.1802, 0.6968, 0.4985], ["Ti", 0.1399, 0.7743, 0.6181], ["O", 0.0046, 0.4066, 0.7916], ["Ti", 0.7818, 0.0532, 0.822], ["O", 0.6351, 0.6208, 0.4787], ["O", 0.8508, 0.9883, 0.7233], ["O", 0.0602, 0.5218, 0.8855], ["Ti", 0.6034, 0.6326, 0.5403], ["Y", 0.9484, 0.1383, 0.9038], ["O", 0.6984, 0.5917, 0.9592], ["O", 0.5758, 0.5185, 0.8662], ["O", 0.6649, 0.7758, 0.5486], ["O", 0.4749, 0.7079, 0.7688], ["Ti", 0.08, 0.6386, 0.5346], ["Ti", 0.619, 0.5992, 0.6538], ["O", 0.2878, 0.7556, 0.5958], ["Y", 0.1754, 0.3706, 0.9062], ["Y", 0.4435, 0.8644, 0.9001], ["Ti", 0.8906, 0.7685, 0.8418], ["O", 0.7572, 0.4802, 0.6463], ["O", 0.0422, 0.7632, 0.5708], ["O", 0.3748, 0.3814, 0.8894], ["O", 0.8615, 0.1407, 0.7813], ["Ti", 0.8175, 0.438, 0.5861], ["O", 0.1643, 0.2913, 0.5121], ["Y", 0.3598, 0.5613, 0.5868], ["Y", 0.3687, 0.2073, 0.6002], ["O", 0.5559, 0.4816, 0.6926]]}, "definitions": "The barrier for holes is the channel's valence edge less the insulator's, and that for electrons is the insulator's conduction edge less the channel's. By our own rule, the glass's valence edge passes over one filled level for every 20 anions, which in oxides usually puts it 0.2 to 0.7 eV under the highest, and with nitrogen can put it further. Its conduction edge passes over up to as many empty levels that are spread over fewer than ten atoms.", "run_times": ["r²SCAN and HSE06 on the channel's crystal in our DFT code (8 atoms): 41 s on 16 vCPUs (AMD EPYC).", "melt, quench and vibrations of the glass with PET-MAD, 6 runs (97 atoms): 1,514 to 4,468 s each on 4 vCPUs (AMD EPYC).", "r²SCAN relaxation of the glass in our DFT code, 6 runs (97 atoms): 209 to 408 s each on 16 vCPUs (AMD EPYC).", "levels of the glass in our DFT code, once with HSE06 and twice with dielectric-dependent PBE0, 6 runs (97 atoms): 216 to 552 s each on 16 vCPUs (AMD EPYC, Intel Xeon).", "melt and quench of the insulator on the channel with PET-MAD, 10 runs (231 atoms): 624 to 1,528 s each on 16 vCPUs (AMD EPYC, Intel Xeon).", "r²SCAN relaxation of the stack in our DFT code, 10 runs (231 atoms): 316 to 683 s each on 16 vCPUs (Intel Xeon)."]}